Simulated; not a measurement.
{"formula": "Y2Ni3RuAs4", "space_group": "P-4m2", "property": "electric field gradients and quadrupole couplings", "method": {"name": "r²SCAN", "program": "our DFT code", "known_error": "In our tests on 74 crystals, none a known magnet or with a U, 83 quadrupole couplings lay typically 10% from the measured ones, but small ones can be far off, and in four salts with nearly degenerate d orbitals Fe's Mössbauer splittings were mostly 1.6 to 3 times too large."}, "notes": ["The gradients are for atoms at rest. Vzz is the tensor's principal value of largest size. A coupling is the size of eQVzz/h, for the isotope's tabulated quadrupole moment Q (Stone, IAEA, INDC(NDS)-0833, 2021). A site's number counts its element's sites in the structure's order.", "The gradients are those of the magnetic state, whose order, uneven filling of the orbitals or slight distortion can give a site a gradient or an asymmetry that the structure's symmetry forbids. Where it makes a site's atoms differ, the largest is given. An NQR line leaves out the hyperfine field of that order, which would split it."], "caution": "Some of these results are doubtful; see the notes after them.", "values": {"sites": {"Y": {"Vzz_1e21_V_per_m2": 0.98, "asymmetry": 0.07}, "Ni1": {"Vzz_1e21_V_per_m2": -2.27, "asymmetry": 0.0, "isotope": "61Ni", "quadrupole_coupling_size_MHz": 8.89, "highest_NQR_line_MHz": 4.44}, "Ni2": {"Vzz_1e21_V_per_m2": -1.2, "asymmetry": 0.19, "isotope": "61Ni", "quadrupole_coupling_size_MHz": 4.7, "highest_NQR_line_MHz": 2.37}, "Ru": {"Vzz_1e21_V_per_m2": -7.08, "asymmetry": 0.0, "isotope": "101Ru", "quadrupole_coupling_size_MHz": 78.8, "highest_NQR_line_MHz": 23.6}, "As1": {"Vzz_1e21_V_per_m2": -10.3, "asymmetry": 0.0, "Vzz_axis": "along c", "isotope": "75As", "quadrupole_coupling_size_MHz": 77.1, "highest_NQR_line_MHz": 38.6}, "As2": {"Vzz_1e21_V_per_m2": -9.59, "asymmetry": 0.0, "Vzz_axis": "along c", "isotope": "75As", "quadrupole_coupling_size_MHz": 72.1, "highest_NQR_line_MHz": 36.1}, "As3": {"Vzz_1e21_V_per_m2": 5.05, "asymmetry": 0.06, "Vzz_axis": "at right angles to c", "isotope": "75As", "quadrupole_coupling_size_MHz": 38.0, "highest_NQR_line_MHz": 19.0}}}, "structure": {"cell": {"a": 4.124, "c": 9.553}, "sites": [["Y", "2g", 0, 0.5, 0.2552], ["Ni", "1a", 0, 0, 0], ["Ni", "2g", 0, 0.5, 0.6193], ["Ru", "1b", 0.5, 0.5, 0], ["As", "1c", 0.5, 0.5, 0.5], ["As", "1d", 0, 0, 0.5], ["As", "2g", 0, 0.5, 0.8607]], "relaxed_in": "r²SCAN", "starting_structure": "a calculated one from the Alexandria database"}, "ground_state": {"method": "r²SCAN", "program": "our DFT code", "energy_above_hull_meV_per_atom": 82, "magnetic_order": "ferromagnetic", "kind_of_order_is_decided_in_this_method": false}, "notes_on_the_results": {"notes": ["By Löwdin's projections, As1's p orbital along the axis of Vzz holds 1.36 electrons, and the two across it 1.16 each on average; As2's p orbital along the axis of Vzz holds 1.36 electrons, and the two across it 1.17 each on average; As3's p orbital along the axis of Vzz holds 1.27 electrons, and the two across it 1.26 each on average. These counts move charge from anions to cations, so they compare only between sites with like neighbours, and to about 0.03 electron. In our tests such counts followed large changes of a gradient, but not always those of about 10%.", "The gradient at Ni1 and Ni2 is less sure than the known error says. In our repeats of gradients over 0.3 × 10²¹ V/m² that passed our other checks, our DFT code's and VASP's sizes differed by over a quarter at 17 of 48 sites of Ni and 12 of 44 of Ir, against 4% of all others.", "At Y, Ni1, Ni2 and Ru, a coarser mesh of k-points may change the gradient by up to a quarter, or by 0.04 × 10²¹ V/m² where it is small.", "The remaining notes are on the crystal's structure and ground state.", "The magnetic order is undecided, since the lowest states are too close to rank with confidence. DFT often gives a metal weak moments that the real one lacks, so this one's may not be real."]}, "run_times": {"this_property": ["Our DFT code, r²SCAN single point with electric field gradients, 2 runs (10 atoms, spin-polarised): 72 s (1,152 k-points) and 2.1 min (2,352 k-points) on 16 vCPUs (AMD EPYC).", "Our DFT code, r²SCAN single point (10 atoms, 576 k-points, spin-polarised): 49 s on 16 vCPUs (Intel Xeon).", "Together these used 66 vCPU-minutes."]}}